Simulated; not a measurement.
{"material": "amorphous SiO₂/largely crystalline HfO₂ with an oxide layer of Dy, at 10.9×10¹⁴ cations/cm²", "family": "thinner and thicker dipole layers between amorphous silica and largely crystalline hafnia", "design": {"dopant": "Dy", "codopant": null, "share": 50, "cations": 12}, "added_cations_1e14_per_cm2": {"Dy": 10.88}, "method": "Learned potentials made this structure. NEP89 quenched the two films, and PET-MAD relaxed them, and then, with every mass set to 25 u, melted the middle of the stack at 5000 K, held it at 3200 K for 4.5 ps, cooled it to 1400 K in 9 ps and then to 100 K, and relaxed it. r²SCAN in our DFT code at 500 eV (PAW, Γ point, dipole correction) then relaxed it for up to 12 steps, towards 0.12 eV/Å. Atoms tagged 0 stayed where the potentials put them, and those tagged 2 moved as one body. The undoped stacks' and crystalline oxides' values were calculated beforehand in our DFT code, with the same PAW files. A threshold shift is the vacuum step of a blank, which is the same stack with a layer of HfO₂, less this stack's. The learned potential is poor for open 4f shells, so it melted Y in place of Dy, and only the DFT relaxation tells the two apart. There Dy is trivalent, with its 4f electrons held in the core, so their levels are left out of the gap. The blank's layer has as many cations as this one. What HSE06 adds to the blank is taken from a blank with eight. No cell was tested for whether bonds still join the silica to the hafnia.", "check_against_measurements": "At this dose the method failed its check. With La, Al and Y, mean shifts from the blank were 0.37 V off, where predicting no shift gives 0.29, though the three came out in the measured order. From the stack with no layer, which wasn't the check's zero, they were 0.20 V off. The measured values were interpolated or scaled from other doses, and the other elements and quantities are unchecked at this one. Measured with Dy alone, in other stacks: about −0.25 V from a 1 nm cap, of which an unknown share reached the interface (Van Elshocht et al., Journal of Vacuum Science and Technology B 27, 209, 2009).", "limits": "There is no silicon channel, gate metal or fixed charge, and the layer was put at the interface by hand. The potentials have no explicit long-range electrostatics. PET-MAD's energies favour large dipoles more than r²SCAN's do, so it probably exaggerates differences between layers. The slab's free faces can set its gap. The melt's height is fixed by an assumed volume for each oxide, which the added thickness mostly repeats.", "note": "This is one small glass. Its step scatters from glass to glass by 0.6 to 1.2 V, depending on the layer, so only the mean of many is a prediction. A state's shares are as our DFT code divides it among the atoms, and another division would give other shares.", "caution": "Some of these results are doubtful; see the notes after them.", "zero_of_the_shifts": "The blank only adds HfO₂ to HfO₂, which should shift nothing, yet its vacuum step lies 0.41 ± 0.05 V from that of the stack with no layer, for an unknown cause. So the zero of these shifts is unsure by about that much, and those from the blank were mostly more negative than the measured ones.", "threshold_shift_of_all_cells_V": {"mean": -0.648, "standard_error": 0.07, "cells": 127, "mean_from_the_stack_with_no_layer": -0.243}, "r2SCAN": {"vacuum_step_hafnia_less_silica_eV": 0.606, "slab_gap_eV": 3.494, "highest_filled_state_shares": {"O": 0.96, "Si": 0.0, "Hf": 0.04, "Dy": 0.0}, "lowest_empty_state_shares": {"O": 0.65, "Si": 0.19, "Hf": 0.03, "Dy": 0.14}, "threshold_shift_V": -1.857, "largest_force_left_eV_per_angstrom": 0.086, "dopants": {"Dy": {"effective_coordination_number": 5.09, "oxygen_bond_angstrom": 2.241, "share_of_its_oxygens_on_Si": 0.38, "share_of_its_oxygens_on_Hf": 0.49}}, "Si_O_Si_bridges": 42, "oxygens_on_one_Si": 12, "O_O_bonds": 0}, "structure_from_the_learned_potentials": {"cell_angstrom": [10.5, 10.5, 30.0], "elements": "O O O O Si O O Si Si Si O O Si O O O O Si Si O O O O O Si Si O Si O O O O O Si Si Si O Si Si Si Si O O O O O O Si O O O O O O O O O O Si Si Si O O Si O O Si O O O Si O O O Hf O O Hf O O O Hf O O Hf O Hf Hf O O O O Hf Hf Hf O O O Hf Hf O O O O O O O Hf Hf Hf Hf O O Hf Hf O O O O Hf O O Hf Hf O Hf O Hf O O O Hf O O O O O O Hf O O O O O Dy O O Dy O O Dy Dy Dy O Dy O O O Dy Dy O O O O Dy O Dy O O Dy Dy O O O", "tags": "010010111110011101101110100110101000000001110010011010100001000001101110212112121222212221121112211222222211111112221111121121121212121222221211111111111111111111111111111111", "positions_angstrom": [[6.782, 2.084, 7.26], [8.751, 8.652, 10.493], [2.41, 1.189, 8.057], [6.141, 0.869, 5.02], [1.407, 6.045, 11.899], [6.708, 7.78, 6.288], [3.815, 8.064, 11.429], [0.812, 2.496, 11.085], [0.065, 5.155, 9.539], [6.901, 6.696, 11.994], [2.341, 2.909, 11.558], [4.824, 8.987, 5.141], [7.979, 6.825, 6.706], [4.716, 2.5, 12.249], [4.492, 6.042, 9.828], [1.263, 5.981, 10.262], [10.348, 5.186, 7.942], [2.349, 0.485, 9.47], [8.389, 7.269, 9.654], [9.706, 1.882, 7.662], [1.089, 1.036, 10.334], [8.008, 5.874, 12.757], [9.275, 5.972, 10.073], [5.014, 4.557, 7.457], [7.626, 1.481, 10.72], [10.426, 5.354, 6.326], [1.465, 5.712, 5.874], [4.445, 1.853, 16.749], [2.124, 9.408, 9.153], [2.702, 5.34, 8.152], [0.151, 3.605, 10.087], [10.083, 3.88, 5.77], [10.456, 2.184, 12.392], [9.359, 0.531, 8.497], [7.016, 2.098, 5.647], [4.957, 0.007, 5.748], [5.346, 5.989, 5.198], [6.513, 0.741, 8.117], [1.21, 9.049, 7.78], [5.143, 7.518, 5.808], [9.977, 2.309, 6.116], [6.984, 6.833, 10.335], [3.894, 10.125, 13.815], [0.553, 4.938, 12.649], [9.336, 6.486, 5.831], [7.905, 10.429, 8.135], [3.612, 0.888, 10.426], [2.366, 6.455, 7.025], [0.948, 1.643, 5.781], [7.722, 2.837, 11.503], [6.362, 1.269, 9.657], [7.331, 5.355, 6.896], [9.275, 9.46, 12.99], [8.602, 1.874, 5.307], [4.07, 3.482, 9.654], [1.222, 7.476, 7.57], [6.362, 3.542, 5.247], [3.753, 7.246, 6.671], [2.174, 0.802, 6.461], [4.182, 6.528, 11.358], [5.979, 4.816, 6.177], [10.334, 9.829, 8.056], [5.356, 10.391, 7.346], [4.13, 4.898, 8.773], [1.809, 9.721, 6.433], [3.01, 5.608, 12.096], [3.815, 2.493, 10.915], [3.577, 0.885, 5.64], [9.054, 1.046, 10.017], [5.439, 6.086, 12.284], [8.119, 9.254, 11.9], [8.545, 7.534, 8.026], [7.678, 5.659, 23.153], [2.99, 5.913, 17.524], [2.426, 6.778, 23.45], [2.471, 7.032, 21.301], [9.374, 1.717, 21.339], [9.428, 1.527, 23.451], [4.275, 7.172, 19.441], [7.676, 8.185, 22.961], [9.787, 9.348, 19.67], [4.176, 4.195, 24.55], [4.168, 2.938, 22.967], [5.926, 8.151, 24.913], [2.426, 1.53, 23.451], [6.588, 7.331, 15.838], [5.928, 6.777, 23.445], [4.175, 9.444, 24.548], [2.429, 5.344, 24.98], [2.11, 9.43, 20.682], [1.77, 7.718, 15.497], [0.673, 8.185, 22.964], [0.429, 8.254, 20.82], [6.255, 3.94, 18.278], [4.58, 6.709, 16.416], [5.929, 5.343, 24.974], [0.674, 2.936, 22.969], [5.872, 7.479, 21.314], [4.017, 8.474, 20.935], [5.927, 1.527, 23.45], [9.427, 2.9, 24.922], [2.424, 8.152, 24.919], [5.926, 0.091, 24.976], [2.427, 0.093, 24.978], [4.176, 0.412, 23.158], [7.676, 2.935, 22.966], [6.289, 1.528, 21.227], [0.611, 2.741, 20.832], [7.677, 2.949, 20.908], [2.564, 6.028, 19.46], [6.443, 6.844, 19.532], [4.543, 3.114, 17.774], [2.256, 1.584, 21.175], [0.676, 9.44, 24.549], [7.677, 9.44, 24.547], [9.427, 0.09, 24.978], [0.871, 1.786, 19.044], [8.303, 6.312, 18.651], [6.584, 4.654, 20.152], [2.424, 0.42, 19.434], [9.692, 6.716, 21.182], [7.677, 0.41, 23.16], [9.971, 5.552, 19.411], [6.608, 9.224, 16.561], [9.426, 8.148, 24.916], [9.906, 9.762, 17.716], [7.356, 2.331, 18.912], [7.678, 4.193, 24.546], [1.465, 9.835, 17.886], [9.425, 5.342, 24.976], [7.446, 3.99, 16.709], [0.677, 4.192, 24.553], [3.863, 5.595, 14.984], [5.925, 2.903, 24.918], [0.909, 7.071, 19.152], [0.677, 0.409, 23.158], [0.678, 5.657, 23.16], [2.425, 2.902, 24.923], [9.428, 6.776, 23.447], [4.168, 8.187, 22.964], [9.4, 3.961, 20.356], [4.175, 5.661, 23.159], [5.607, 0.791, 17.22], [4.548, 8.736, 16.458], [3.457, 3.838, 13.846], [6.97, 8.274, 12.472], [4.342, 10.193, 19.789], [9.035, 4.01, 12.912], [1.474, 4.493, 20.101], [7.989, 10.475, 17.701], [8.304, 6.07, 16.424], [0.977, 2.576, 17.028], [6.451, 0.29, 19.398], [4.718, 2.251, 15.17], [1.436, 5.612, 15.949], [9.927, 5.981, 15.06], [7.064, 0.055, 15.063], [6.533, 8.602, 18.599], [5.61, 0.799, 13.572], [2.624, 9.673, 15.841], [1.853, 3.526, 15.256], [1.145, 10.026, 14.159], [10.055, 1.029, 16.381], [1.186, 7.552, 12.479], [10.411, 7.973, 14.334], [5.745, 5.842, 17.829], [2.494, 9.4, 12.377], [9.249, 8.415, 16.412], [7.334, 0.224, 11.808], [7.846, 1.808, 16.402], [9.881, 0.835, 13.998], [8.615, 2.541, 14.483], [0.105, 4.672, 17.591], [2.955, 1.25, 17.044]]}, "structure_after_r2SCAN": {"cell_angstrom": [10.5, 10.5, 30.0], "elements": "O O O O Si O O Si Si Si O O Si O O O O Si Si O O O O O Si Si O Si O O O O O Si Si Si O Si Si Si Si O O O O O O Si O O O O O O O O O O Si Si Si O O Si O O Si O O O Si O O O Hf O O Hf O O O Hf O O Hf O Hf Hf O O O O Hf Hf Hf O O O Hf Hf O O O O O O O Hf Hf Hf Hf O O Hf Hf O O O O Hf O O Hf Hf O Hf O Hf O O O Hf O O O O O O Hf O O O O O Dy O O Dy O O Dy Dy Dy O Dy O O O Dy Dy O O O O Dy O Dy O O Dy Dy O O O", "tags": "010010111110011101101110100110101000000001110010011010100001000001101110212112121222212221121112211222222211111112221111121121121212121222221211111111111111111111111111111111", "positions_angstrom": [[6.782, 2.084, 7.26], [8.717, 8.681, 10.427], [2.41, 1.189, 8.057], [6.141, 0.869, 5.02], [1.442, 6.073, 11.81], [6.708, 7.78, 6.288], [3.828, 8.104, 11.335], [0.844, 2.507, 11.072], [0.077, 5.154, 9.53], [6.886, 6.75, 11.97], [2.384, 2.894, 11.522], [4.824, 8.987, 5.141], [7.979, 6.825, 6.706], [4.799, 2.518, 12.134], [4.531, 6.053, 9.787], [1.281, 6.011, 10.178], [10.348, 5.186, 7.942], [2.358, 0.478, 9.462], [8.395, 7.262, 9.648], [9.706, 1.882, 7.662], [1.113, 1.024, 10.34], [8.012, 5.999, 12.775], [9.291, 5.973, 10.076], [5.014, 4.557, 7.457], [7.65, 1.558, 10.688], [10.426, 5.354, 6.326], [1.465, 5.712, 5.874], [4.434, 1.874, 16.561], [2.13, 9.404, 9.14], [2.702, 5.34, 8.152], [0.217, 3.598, 10.033], [10.083, 3.88, 5.77], [10.455, 2.224, 12.348], [9.359, 0.531, 8.497], [7.016, 2.098, 5.647], [4.957, 0.007, 5.748], [5.346, 5.989, 5.198], [6.513, 0.741, 8.117], [1.21, 9.049, 7.78], [5.143, 7.518, 5.808], [9.977, 2.309, 6.116], [6.994, 6.813, 10.308], [3.86, 10.154, 13.661], [0.61, 4.947, 12.544], [9.336, 6.486, 5.831], [7.905, 10.429, 8.135], [3.641, 0.875, 10.38], [2.366, 6.455, 7.025], [0.948, 1.643, 5.781], [7.77, 2.933, 11.425], [6.372, 1.304, 9.641], [7.331, 5.355, 6.896], [9.249, 9.428, 12.887], [8.602, 1.874, 5.307], [4.057, 3.468, 9.596], [1.222, 7.476, 7.57], [6.362, 3.542, 5.247], [3.753, 7.246, 6.671], [2.174, 0.802, 6.461], [4.198, 6.573, 11.306], [5.979, 4.816, 6.177], [10.334, 9.829, 8.056], [5.356, 10.391, 7.346], [4.13, 4.898, 8.773], [1.809, 9.721, 6.433], [3.031, 5.632, 11.996], [3.846, 2.479, 10.857], [3.577, 0.885, 5.64], [9.069, 1.07, 10.001], [5.435, 6.123, 12.25], [8.079, 9.295, 11.822], [8.545, 7.534, 8.026], [7.696, 5.716, 22.861], [2.985, 5.923, 17.279], [2.444, 6.836, 23.158], [2.49, 7.072, 21.012], [9.373, 1.76, 21.043], [9.446, 1.584, 23.159], [4.303, 7.188, 19.153], [7.694, 8.243, 22.669], [9.783, 9.364, 19.439], [4.194, 4.252, 24.258], [4.186, 2.995, 22.675], [5.945, 8.208, 24.621], [2.444, 1.587, 23.159], [6.57, 7.405, 15.577], [5.946, 6.834, 23.153], [4.194, 9.501, 24.256], [2.447, 5.402, 24.688], [2.129, 9.457, 20.384], [1.795, 7.714, 15.278], [0.692, 8.242, 22.672], [0.463, 8.268, 20.542], [6.223, 3.979, 18.034], [4.546, 6.772, 16.208], [5.948, 5.4, 24.682], [0.693, 2.993, 22.677], [5.889, 7.528, 21.024], [4.039, 8.501, 20.648], [5.946, 1.585, 23.158], [9.446, 2.957, 24.63], [2.442, 8.209, 24.627], [5.945, 0.149, 24.684], [2.446, 0.151, 24.686], [4.194, 0.47, 22.866], [7.694, 2.992, 22.674], [6.296, 1.599, 20.95], [0.614, 2.772, 20.553], [7.71, 3.002, 20.635], [2.586, 6.032, 19.215], [6.467, 6.869, 19.264], [4.504, 3.158, 17.554], [2.284, 1.631, 20.888], [0.695, 9.498, 24.256], [7.696, 9.497, 24.255], [9.446, 0.147, 24.686], [0.843, 1.773, 18.795], [8.332, 6.347, 18.344], [6.605, 4.719, 19.878], [2.452, 0.465, 19.189], [9.714, 6.737, 20.882], [7.696, 0.468, 22.868], [9.989, 5.589, 19.122], [6.598, 9.263, 16.346], [9.444, 8.206, 24.624], [9.898, 9.783, 17.5], [7.358, 2.379, 18.632], [7.697, 4.251, 24.254], [1.45, 9.853, 17.633], [9.444, 5.4, 24.684], [7.382, 4.028, 16.454], [0.696, 4.249, 24.261], [3.889, 5.627, 14.784], [5.944, 2.96, 24.626], [0.944, 7.086, 18.864], [0.696, 0.466, 22.866], [0.697, 5.715, 22.868], [2.444, 2.959, 24.631], [9.447, 6.834, 23.154], [4.186, 8.245, 22.672], [9.422, 4.002, 20.066], [4.194, 5.718, 22.867], [5.615, 0.833, 17.014], [4.538, 8.8, 16.241], [3.516, 3.848, 13.711], [6.876, 8.358, 12.35], [4.369, 10.228, 19.524], [9.085, 4.106, 12.888], [1.494, 4.499, 19.814], [7.99, 10.497, 17.492], [8.22, 6.076, 16.15], [0.964, 2.575, 16.801], [6.474, 0.319, 19.183], [4.715, 2.261, 14.983], [1.431, 5.587, 15.721], [9.91, 5.948, 14.84], [7.119, 0.132, 14.862], [6.544, 8.633, 18.337], [5.589, 0.803, 13.447], [2.593, 9.692, 15.665], [1.895, 3.524, 15.046], [1.106, 10.054, 14.0], [10.028, 1.043, 16.177], [1.186, 7.578, 12.346], [10.395, 7.974, 14.2], [5.782, 5.884, 17.544], [2.444, 9.434, 12.26], [9.26, 8.444, 16.172], [7.361, 0.3, 11.77], [7.835, 1.851, 16.254], [9.789, 0.824, 13.888], [8.66, 2.629, 14.378], [0.127, 4.643, 17.326], [2.956, 1.259, 16.853]]}, "notes_on_the_results": {"known_limit": "Where our DFT code holds a lanthanide's 4f shell in the core, it uses pslibrary's PAW files with an added f projector. That projector was set by agreement with VASP, so a repeat in VASP isn't wholly independent. "}, "run_times": ["melt and quench of 2 cells with the learned potential PET-MAD, 64 runs (174 atoms): 2,479 to 5,408 s each on 4 vCPUs (AMD EPYC, Intel Xeon).", "r²SCAN relaxation in our DFT code, 127 runs (174 atoms): 151 to 1,354 s each on 16 vCPUs (AMD EPYC, Intel Xeon).", "HSE06 single point in our DFT code, 4 runs (174 atoms): 646 to 1,273 s each on 16 vCPUs (AMD EPYC, Intel Xeon)."]}